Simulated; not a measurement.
{"formula": "Bi4Te3Se3", "space_group": "R3m", "property": "refractive index and optical absorption", "method": {"name": "r²SCAN+rVV10 by independent particles, moved to HSE06's gap, without excitons, local fields, phonons or spin–orbit coupling", "program": "dft", "known_error": "In our test on PbTe, whose gap spin–orbit coupling nearly closes, this method falsely made it a solar cell of 28% efficiency."}, "notes": ["Local fields would lower the index and the absorption most for light polarised perpendicular to its layers. In our tests on four layered semiconductors, that index less the one within the layers was 0.2 to 0.6 too high, so a large birefringence may be half the real one, and a small one many times too small or of the wrong sign. If p, d or f levels of Bi and Te form a band edge, spin–orbit coupling mixes them, which can brighten a weak or forbidden transition, though not one that parity forbids, and can shrink the spread between polarisations.", "The onsets share the error of HSE06's gap. In our tests on 56 compounds of Tl, Pb or Bi, HSE06 without spin–orbit coupling missed the measured gap by 0.5 eV on average, and was usually too wide.", "The remaining notes are on the crystal's structure and ground state.", "The ground state's two gaps alone don't show whether spin–orbit coupling has inverted the bands.", "Without spin–orbit coupling, the gap in r²SCAN+rVV10 of a compound of Pb, Bi or Po can be far wider than the real one, as it is in PbTe and Bi₂Te₃.", "With spin–orbit coupling a gap in r²SCAN+rVV10 is usually too narrow, unless the bands are inverted, so it needn't be nearer the real one than the gap without."], "caution": "Some of these results are doubtful; see the notes after them.", "structure": {"cell": {"a": 4.264, "c": 60.932}, "sites": [["Bi", "3a", 0, 0, 0], ["Bi", "3a", 0, 0, 0.1012], ["Bi", "3a", 0, 0, 0.4961], ["Bi", "3a", 0, 0, 0.6054], ["Te", "3a", 0, 0, 0.1919], ["Te", "3a", 0, 0, 0.6957], ["Te", "3a", 0, 0, 0.9095], ["Se", "3a", 0, 0, 0.3024], ["Se", "3a", 0, 0, 0.4101], ["Se", "3a", 0, 0, 0.7985]], "relaxed_in": "r²SCAN+rVV10", "starting_structure": "a calculated one from the Materials Project"}, "values": {"refractive_index_at_long_wavelengths": 4.47, "electronic_permittivity": 20.0, "refractive_index_at_589_nm": 6.42, "refractive_index_at_589_nm_by_polarisation": {"across c": 6.83, "along c": 5.54}, "birefringence_at_long_wavelengths": 0.274, "birefringence_at_589_nm": 1.291, "abbe_number": null, "onset_of_direct_absorption_at_1_per_μm_eV": 0.89, "onset_above_band_gap_eV": 0.26, "onset_of_direct_absorption_at_10_per_μm_eV": 1.58, "direct_absorption_at_589_nm_per_μm": 38, "efficiency_of_an_ideal_solar_cell_0.5_μm_thick_by_direct_absorption_percent": 16.9}, "ground_state": {"method": "r²SCAN+rVV10", "program": "dft", "energy_above_hull_meV_per_atom": 1, "magnetic_order": "none"}, "notes_on_the_results": {"notes": ["Spin–orbit coupling takes much of HSE06's gap, so this spectrum, which lacks it, may be far from the real one.", "Every transition is moved up by 0.17 eV, which makes the least direct gap 0.63 eV, as in HSE06. That is also its band gap.", "The transition across r²SCAN+rVV10's least direct gap, at Γ, is weak: its Kane energy 2|p|²/m is 0.58 eV, as a mean over polarisations (0.00 across c and 1.7 along c). The first transition at that point whose mean Kane energy is 1 eV or more lies 0.78 eV higher.", "Some polarisation reaches 1 per μm at 0.89 eV, and at 1.07 eV all of them do, a spread of 0.18 eV. By axis, it is first reached at 0.89 eV across c and 1.07 eV along c. In between, the strongest absorption falls back to 1.4 per μm, at 1.02 eV.", "Up to 8 eV, the mean ε₂, smoothed, has a peak of 46 at 2.7 eV.", "Light of 589 nm lies above the direct gap, so the index there is the real part of a complex one, which we haven't tested and which can change fast with the wavelength. The mean index doesn't rise from 656 nm to 486, where it is 6.26 and 6.01, so it has no Abbe number.", "Sunlight (AM1.5G) offers 61.3 mA/cm² above the band gap of 0.63 eV, of which a film 500 nm thick on a mirror, with no reflection at its front, absorbs 51.4. With only the radiative loss of a perfect absorber with that gap, a film's efficiency would be 16.9%.", "Spin–orbit coupling, which is left out, narrows the least direct gap by 0.47 eV, and may move the onsets by as much. A solar cell's efficiency could be far from this one.", "Spin–orbit coupling may invert these bands, which would make this spectrum's edge false."]}, "run_times": {"this_property": ["HSE06 single point with band energies (10 atoms, 49 k-points, bands at 1 k-point): 46 s on 16 vCPUs (AMD EPYC).", "r²SCAN+rVV10 single point with independent-particle optics, 2 runs (10 atoms, 128 k-points): 48 s (1 k-point for the optics, 14 empty bands) and 16 min (56 empty bands) on 4 vCPUs (AMD EPYC).", "Together these used 79 vCPU-minutes."]}}